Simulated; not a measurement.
{"formula": "Zr2ZnAl", "space_group": "Cmmm", "property": "optical response and colour of a metal", "method": {"name": "r²SCAN", "program": "dft", "known_error": "In our tests on 21 metals, its reflectance near 633 nm missed the measured one by 4 percentage points in the median, but by 19 to 28 in copper, TiN and AuAl₂, and in an earlier test by 38 in VN."}, "notes": ["The spectrum is that of independent particles, without local fields or spin–orbit coupling. The free electrons' damping isn't calculated, but taken as 0.1 eV. The transitions between bands are smeared by 0.1 eV, and their lifetimes, which would smooth peaks and dips, are left out.", "A reflectance is a flat surface's at normal incidence, and the colour is that of its mirror reflection in daylight. They and ε are means over polarisations. The film is free-standing and has that mean ε, and the sunlight is AM1.5G. The sphere is far smaller than the wavelength, and a value for a range is a mean over photon energy. The dip is the lowest clear local minimum from 390 to 750 nm, and its place is only rough.", "The lowest plasmon is taken as the first energy at which ε₁ rises through zero with an ε₂ under 2, or under 5 if that zero is sharp. The strongest peak of energy loss can lie far higher. Over 8 eV ε₁ often grazes zero, so the plasmon can be many eV wide, and another zero could have counted. Its energy hasn't been tested against measurement."], "structure": {"cell": {"a": 6.117, "b": 8.056, "c": 3.051}, "sites": [["Zr", "4e", 0.25, 0.25, 0], ["Zn", "2c", 0.5, 0, 0.5], ["Al", "2d", 0, 0, 0.5]], "relaxed_in": "r²SCAN", "starting_structure": "a calculated one from the Alexandria database"}, "values": {"unscreened_plasma_energy_of_free_electrons_eV": 4.05, "least_unscreened_plasma_energy_over_polarisations_eV": 2.96, "polarisation_of_plasmon_and_onset": "along c", "lowest_plasmon_eV": 15.74, "interband_onset_eV": null, "reflectance_percent": {"450 nm": 46, "550 nm": 49, "633 nm": 51, "650 nm": 51}, "permittivity_at_633_nm": {"ε1": 0.52, "ε2": 17}, "dip_in_reflectance": {"wavelength_nm": 470, "reflectance_percent": 45}, "interband_ε2": {"0.5 eV": 67, "0.75 eV": 50, "1 eV": 29, "1.25 eV": 23, "1.5 eV": 20, "2 eV": 17, "3 eV": 16, "5 eV": 9.2}, "colour_CIELAB": {"L*": 75, "a*": 2, "b*": 3, "C*": 4}, "sunlight_absorbed_by_an_opaque_piece_percent": 43, "daylight_through_a_10_nm_film_percent": 28, "width_of_hyperbolic_range_eV": 0.0, "absorption_of_a_small_sphere_in_water_um2_per_um3": {"400 to 700 nm": 15, "700 to 1350 nm": 6.3}, "mean_interband_ε2_from_800_to_2500_nm": 35}, "ground_state": {"method": "r²SCAN", "program": "dft", "energy_above_hull_meV_per_atom": 63, "magnetic_order": "none"}, "notes_on_the_results": {"notes": ["The free electrons' plasma energy is 4.05 eV (4.3 along a, 3.0 along b and 4.7 along c). The plasmon is given for light polarised along c, where the crystal conducts best. That polarisation's ε₁ first rises through zero at 2.10 eV, but with an ε₂ of 15 that is too damped to count as a plasmon. The lowest zero that is sharp, or has little loss, is the plasmon at 15.74 eV.", "For light polarised along c, the ε₂ of the transitions between bands is already over 1 at 0.3 eV, the lowest energy that is looked at, so no onset is given. A clear window, in which it stays under 1 just above the plasmon, is looked for only where the plasmon lies under 5 eV.", "At 633 nm, by axis, ε is −0.64 + 16i along a, 2.9 + 19i along b and −0.73 + 16i along c.", "The absorption of a small sphere of it in water has no strong, clear peak between 0.5 and 5 eV, but rises to 53 μm² per μm³ by 5 eV. The sphere's plasmon needs ε₁ near −3.5 and a small ε₂.", "From 2.27 eV to 3.41 eV, ε₁ is negative for one polarisation and positive for another, and that is the widest of several such stretches. But to count as hyperbolic it has to be larger in size than ε₂ in both, and no such range is 0.05 eV wide. Within that stretch it comes nearest at 3.07 eV, where ε is 2.1 + 18i along a, −1.7 + 12i along b and 2.2 + 16i along c."]}, "run_times": {"this_property": ["r²SCAN single point with independent-particle optics (4 atoms, 784 k-points, 392-point k-mesh for the optics, 53 bands, k·p interpolation between the k-points): 53 s on 4 vCPUs (Intel Xeon)."]}}